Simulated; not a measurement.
{"series": "Responses to fields and strains: HfO2 with 2n Tm on cation sites and n anion vacancies, in a cell of 32 formula units, stress-free", "what_changes": "the number n", "about": "These values are gathered from the members' own records, and the series may have further members that aren't given here. A pair of members is compared in the methods that have both. The methods disagree on it if two put it in opposite orders, each by more than any stated margin, and it's otherwise too close to tell if one is within that margin. Signs are counted likewise. A percentage is null where the mean size is within the margin. Agreement between methods doesn't show that they're right.", "quantities": [{"quantity": "the polar phase's mean static permittivity", "methods_and_checks": ["DFT, for one domain at 0 K, from structures that the learned potential PET-MAD proposed. Each functional has its own relaxations. Against measurements, the static permittivity of stress-free cells in r²SCAN+rVV10 had errors of −31 to +145% (8 values) in HfO2 and its alloys and −11 to +27% (6 values) in ZrO2 and its alloys."], "members": [{"member": "n = 0 (Hf32O64)", "r²SCAN+rVV10": 20.9, "r²SCAN": 21.6, "PBEsol": 22.3, "LDA": 21.1, "HSE06": 20.8}, {"member": "n = 1 (Hf30Tm2O63)", "r²SCAN+rVV10": 20.8, "r²SCAN": 21.5, "PBEsol": 22.2, "LDA": 21.0, "HSE06": 20.8}, {"member": "n = 2 (Hf28Tm4O62)", "r²SCAN+rVV10": 21.9, "r²SCAN": 22.1, "PBEsol": 23.5, "LDA": 22.6, "HSE06": 21.6}], "agreement": {"margin": 0.2, "all methods": {"on_each_member's_sign": {"agree": 3, "disagree": 0}, "on_each_pair's_order": {"agree": 2, "disagree": 0, "too_close_to_tell": 1}}, "r²SCAN against r²SCAN+rVV10": {"on_each_member's_sign": {"agree": 3, "disagree": 0}, "on_each_pair's_order": {"agree": 2, "disagree": 0, "too_close_to_tell": 1}, "mean_difference": 0.533, "mean_absolute_difference_as_percent_of_the_mean_size": 2.5, "mean_absolute_difference_in_changes_between_members_as_percent_of_their_mean_size": 45.5}, "PBEsol against r²SCAN+rVV10": {"on_each_member's_sign": {"agree": 3, "disagree": 0}, "on_each_pair's_order": {"agree": 2, "disagree": 0, "too_close_to_tell": 1}, "mean_difference": 1.47, "mean_absolute_difference_as_percent_of_the_mean_size": 6.9, "mean_absolute_difference_in_changes_between_members_as_percent_of_their_mean_size": 18.2}, "LDA against r²SCAN+rVV10": {"on_each_member's_sign": {"agree": 3, "disagree": 0}, "on_each_pair's_order": {"agree": 2, "disagree": 0, "too_close_to_tell": 1}, "mean_difference": 0.367, "mean_absolute_difference_as_percent_of_the_mean_size": 1.7, "mean_absolute_difference_in_changes_between_members_as_percent_of_their_mean_size": 45.5}, "HSE06 against r²SCAN+rVV10": {"on_each_member's_sign": {"agree": 3, "disagree": 0}, "on_each_pair's_order": {"agree": 2, "disagree": 0, "too_close_to_tell": 1}, "mean_difference": -0.133, "mean_absolute_difference_as_percent_of_the_mean_size": 0.6, "mean_absolute_difference_in_changes_between_members_as_percent_of_their_mean_size": 27.3}}}, {"quantity": "the polar phase's e33, in C/m²", "methods_and_checks": ["DFT, for one domain at 0 K, from structures that the learned potential PET-MAD proposed. Each functional has its own relaxations. Signs are for an axis along the polarisation, as counted from the fluorite structure. This quantity wasn't checked against measurements in HfO2 or ZrO2."], "members": [{"member": "n = 0 (Hf32O64)", "r²SCAN+rVV10": -1.4, "r²SCAN": -1.27, "PBEsol": -1.34, "LDA": -1.47, "HSE06": -1.3}, {"member": "n = 1 (Hf30Tm2O63)", "r²SCAN+rVV10": -1.31, "r²SCAN": -1.18, "PBEsol": -1.24, "LDA": -1.37, "HSE06": -1.18}, {"member": "n = 2 (Hf28Tm4O62)", "r²SCAN": -0.64, "PBEsol": -0.59, "LDA": -0.76, "HSE06": -0.56}]}, {"quantity": "the polar phase's d33 with its plane clamped, in pm/V", "methods_and_checks": ["DFT, for one domain at 0 K, from structures that the learned potential PET-MAD proposed. Each functional has its own relaxations. Signs are for an axis along the polarisation, as counted from the fluorite structure. This quantity wasn't checked against measurements in HfO2 or ZrO2."], "members": [{"member": "n = 0 (Hf32O64)", "r²SCAN+rVV10": -3.42, "r²SCAN": -3.1, "PBEsol": -3.42, "LDA": -3.64, "HSE06": -3.11}, {"member": "n = 1 (Hf30Tm2O63)", "r²SCAN+rVV10": -3.33, "r²SCAN": -2.99, "PBEsol": -3.28, "LDA": -3.49, "HSE06": -2.93}, {"member": "n = 2 (Hf28Tm4O62)", "r²SCAN": -1.5, "PBEsol": -1.28, "LDA": -1.73, "HSE06": -1.25}]}, {"quantity": "the tetragonal phase's mean static permittivity", "methods_and_checks": ["DFT, for one domain at 0 K, from structures that the learned potential PET-MAD proposed. Each functional has its own relaxations. Against measurements, the static permittivity of stress-free cells in r²SCAN+rVV10 had errors of −31 to +145% (8 values) in HfO2 and its alloys and −11 to +27% (6 values) in ZrO2 and its alloys."], "members": [{"member": "n = 0 (Hf32O64)", "r²SCAN+rVV10": 79.6, "r²SCAN": 122.1, "PBEsol": 85.4, "LDA": 56.2, "HSE06": 81.3}, {"member": "n = 1 (Hf30Tm2O63)", "note": "In r²SCAN and HSE06 the tetragonal cell has distorted with the cell's own period, and only 53% of the Hf and Zr that could have eight bonds keep them. That can halve its permittivity. The other methods are in a less distorted form. The tetragonal phase's ions don't respond linearly to fields of ±1 MV/cm in r²SCAN+rVV10, so its linear values may hold only for much smaller ones.", "r²SCAN+rVV10": 57.1, "r²SCAN": 38.7, "PBEsol": 59.1, "LDA": 42.4, "HSE06": 35.9}, {"member": "n = 2 (Hf28Tm4O62)", "note": "In r²SCAN+rVV10 it's nearer to the cubic phase than to the tetragonal one. In every method the tetragonal cell has distorted with the cell's own period, and only 24 to 52% of the Hf and Zr that could have eight bonds keep them. That can halve its permittivity. In r²SCAN+rVV10 the tetragonal cell would deform if it were wholly free, so its permittivity is only that of a held cell. The other methods weren't tested for that. The tetragonal phase's atoms moved further after its cell was relaxed, which leaves a stress of 0.7 GPa in r²SCAN+rVV10.", "PBEsol": 28.9, "LDA": 29.7, "HSE06": 26.6}]}, {"quantity": "the monoclinic phase's mean static permittivity", "methods_and_checks": ["DFT, for one domain at 0 K, from structures that the learned potential PET-MAD proposed. Each functional has its own relaxations. Against measurements, the static permittivity of stress-free cells in r²SCAN+rVV10 had errors of −31 to +145% (8 values) in HfO2 and its alloys and −11 to +27% (6 values) in ZrO2 and its alloys."], "members": [{"member": "n = 0 (Hf32O64)", "r²SCAN+rVV10": 17.3, "r²SCAN": 17.6, "PBEsol": 18.2, "LDA": 17.5, "HSE06": 17.0}, {"member": "n = 1 (Hf30Tm2O63)", "r²SCAN+rVV10": 17.0, "r²SCAN": 17.4, "PBEsol": 18.0, "LDA": 17.2, "HSE06": 16.8}, {"member": "n = 2 (Hf28Tm4O62)", "r²SCAN+rVV10": 16.9, "r²SCAN": 17.3, "PBEsol": 17.8, "LDA": 17.0, "HSE06": 16.7}], "agreement": {"margin": 0.2, "all methods": {"on_each_member's_sign": {"agree": 3, "disagree": 0}, "on_each_pair's_order": {"agree": 1, "disagree": 0, "too_close_to_tell": 2}}, "r²SCAN against r²SCAN+rVV10": {"on_each_member's_sign": {"agree": 3, "disagree": 0}, "on_each_pair's_order": {"agree": 1, "disagree": 0, "too_close_to_tell": 2}, "mean_difference": 0.367, "mean_absolute_difference_as_percent_of_the_mean_size": 2.1, "mean_absolute_difference_in_changes_between_members_as_percent_of_their_mean_size": 25.0}, "PBEsol against r²SCAN+rVV10": {"on_each_member's_sign": {"agree": 3, "disagree": 0}, "on_each_pair's_order": {"agree": 1, "disagree": 0, "too_close_to_tell": 2}, "mean_difference": 0.933, "mean_absolute_difference_as_percent_of_the_mean_size": 5.5, "mean_absolute_difference_in_changes_between_members_as_percent_of_their_mean_size": 25.0}, "LDA against r²SCAN+rVV10": {"on_each_member's_sign": {"agree": 3, "disagree": 0}, "on_each_pair's_order": {"agree": 2, "disagree": 0, "too_close_to_tell": 1}, "mean_difference": 0.167, "mean_absolute_difference_as_percent_of_the_mean_size": 1.0, "mean_absolute_difference_in_changes_between_members_as_percent_of_their_mean_size": 25.0}, "HSE06 against r²SCAN+rVV10": {"on_each_member's_sign": {"agree": 3, "disagree": 0}, "on_each_pair's_order": {"agree": 1, "disagree": 0, "too_close_to_tell": 2}, "mean_difference": -0.233, "mean_absolute_difference_as_percent_of_the_mean_size": 1.4, "mean_absolute_difference_in_changes_between_members_as_percent_of_their_mean_size": 25.0}}}]}